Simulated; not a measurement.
{"formula": "KDy(C2O4)(SO4)·H2O", "space_group": "P2_1/c", "property": "orbital make-up of the electronic states", "method": {"name": "r²SCAN+rVV10, with Löwdin's projections of the states", "program": "our DFT code", "known_error": "In our tests on 61 crystals, our DFT code and VASP agreed within 0.05 eV on a centre and 1 point on a share nine times in ten, but another choice of orbitals often changes a share by 10 to 60% of itself, and typically moves a centre by 0.1 eV, or by 0.3 for an early metal's d and 0.7 for a metal's p."}, "notes": ["Our DFT code projects the states on free atoms' orbitals, made orthogonal by Löwdin's method, and our own script averages over energy, so counts and shares are approximate.", "A shell's centre is the mean energy of the middle 80% of its filled states, over all its element's atoms, and its marks are the means around their 10% and 90% points. Its count includes its share of the bonds, so a formally empty shell has one too.", "Energies are from the valence-band top, and states are counted down to −12 eV, or −17 for K 3p. A shell may have gaps between its marks, so its centre is a mean and needn't be a level. Weight in a distant band can pull a mark far out, and the centre too.", "The shares of the highest filled and the lowest empty state are means over any states that are degenerate with them. Those within 0.3 eV can differ, since a flatter band nearby can outweigh that state.", "The rest of the states lies in shells that aren't named, such as most elements' outer s, or in no orbital, as between the atoms. Most metals' empty p shells aren't projected on, so their neighbours' counts and shares take in part of that weight.", "The d shell of Dy is wide enough to take in part of the neighbours' states, so its weight in the filled states can be too high.", "The remaining notes are on the crystal's structure and ground state.", "Dy is calculated as trivalent, with its 4f electrons held in the core, so their moment and levels are left out. Its PAW file is pslibrary's, regenerated with an added f projector that was set by agreement with VASP.", "The gap in r²SCAN+rVV10 is usually too narrow, but the 4f levels that are left out, above all Pr's and Tb's, can really lie inside a wide gap, and make the real one narrower still."], "caution": "Some of these results are doubtful; see the notes after them.", "values": {"filled_shells": {"K 3p": {"electrons_per_atom": 6.0, "centre_eV": -11.13, "lower_mark_eV": -11.3, "upper_mark_eV": -10.9}, "Dy 5d": {"electrons_per_atom": 1.2, "centre_eV": -4.23, "lower_mark_eV": -7.8, "upper_mark_eV": -1.0}, "H 1s": {"electrons_per_atom": 0.4, "centre_eV": -7.17, "lower_mark_eV": -8.1, "upper_mark_eV": -4.6}, "C 2p": {"electrons_per_atom": 1.8, "centre_eV": -6.51, "lower_mark_eV": -10.8, "upper_mark_eV": -2.8}, "S 3p": {"electrons_per_atom": 1.2, "centre_eV": -5.88, "lower_mark_eV": -6.6, "upper_mark_eV": -3.7}, "O 2p": {"electrons_per_atom": 4.8, "centre_eV": -3.08, "lower_mark_eV": -7.0, "upper_mark_eV": -0.4}}, "shares_within_0.3_eV_of_the_valence_band_top_percent": {"O 2p": 96, "C 2p": 1, "Dy 5d": 1, "the rest": 2}, "shares_within_0.3_eV_of_the_conduction_band_bottom_percent": {"C 2p": 48, "O 2p": 42, "Dy 5d": 5, "H 1s": 1, "the rest": 5}, "shares_of_the_highest_filled_state_percent": {"O 2p": 99, "the rest": 1}, "shares_of_the_lowest_empty_state_percent": {"C 2p": 49, "O 2p": 38, "Dy 5d": 6, "H 1s": 1, "the rest": 6}}, "structure": {"cell": {"a": 6.498, "b": 8.449, "c": 14.422, "beta": 112.99}, "sites": [["K", "4e", 0.0373, 0.1515, 0.3027], ["Dy", "4e", 0.3305, 0.2441, 0.5858], ["H", "4e", 0.0345, 0.0366, 0.9213], ["H", "4e", 0.2695, 0.4666, 0.4172], ["C", "4e", 0.3658, 0.5333, 0.733], ["C", "4e", 0.4114, 0.0377, 0.7791], ["S", "4e", 0.2636, 0.6655, 0.0273], ["O", "4e", 0.0531, 0.7426, 0.9611], ["O", "4e", 0.1767, 0.093, 0.945], ["O", "4e", 0.2168, 0.052, 0.1707], ["O", "4e", 0.2467, 0.0069, 0.5033], ["O", "4e", 0.2627, 0.1279, 0.723], ["O", "4e", 0.3024, 0.6888, 0.1336], ["O", "4e", 0.348, 0.609, 0.804], ["O", "4e", 0.3943, 0.5538, 0.345], ["O", "4e", 0.4502, 0.7365, 0.0073]], "relaxed_in": "r²SCAN+rVV10", "starting_structure": "a measured one from the Crystallography Open Database"}, "ground_state": {"method": "r²SCAN+rVV10", "program": "our DFT code", "energy_above_hull_meV_per_atom": 14, "magnetic_order_without_4f_moments": "none"}, "notes_on_the_results": {"notes": ["What a shell has below the lowest energy that is counted, as in the 2s bands of N, O and F, is left out, so its count can be short. That limit may run through a band here, so the marks and centres of C 2p may depend on it.", "The highest energy at which K 3p holds most of the states is −11.05 eV, and the next band begins 0.35 eV above that.", "The remaining notes are on the crystal's structure and ground state.", "Its volume ends 7% smaller than in the measured structure from which it began."]}, "run_times": {"this_property": ["Our DFT code, r²SCAN+rVV10 single point with density of states (64 atoms, 36 k-points, 315-point k-mesh for the density of states): 4.2 min on 16 vCPUs (Intel Xeon)."]}}